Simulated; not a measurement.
{"formula": "Na4CuO3", "space_group": "Cc", "property": "relaxed structure and formation energy", "method": {"name": "r²SCAN", "program": "dft", "known_error": "On oxides and halides in our tests, it missed measured formation enthalpies by 0.07 eV per atom and volumes by 1% on average. Its competing phases and elements may have used any of our builds. Put on one zero, their energies agreed within 0.13 meV per atom in nine of ten, but about one magnetic run in fifty ended in another state."}, "notes": ["A learned potential took the relaxation's first steps, and DFT finished it. No distortion of lower symmetry was looked for, except any that an order of spins or orbitals brings, so the crystal may be unstable against one.", "The hull is built from a list of measured and predicted phases of these elements, in the same method. Most of those were relaxed by a learned potential and then loosely by DFT, which in a few left the potential's cell as it was.", "In our tests the cohesive energies of 22 transition metals missed by 0.4 eV per atom on average, and a compound carries its elements' errors in proportion.", "A label such as Na1 counts that element's sites, in the structure's order.", "The formation energy is relative to bcc Na, fcc Cu and O₂ molecules.", "Our list of phases has no other structure of this formula, so none was compared.", "The relaxed crystal is itself among the listed phases, one from the Materials Project.", "r²SCAN binds monovalent Cu in oxides too weakly against divalent Cu and the metal, by about 0.1 eV for each Cu atom in our test against measurement. So it makes Cu₂O unstable against CuO and Cu, though the real one is stable.", "r²SCAN can choose the wrong magnetic order, or give one to a crystal that really has none."], "caution": "Some of these results are doubtful; see the notes after them.", "structure": {"cell": {"a": 11.06, "b": 5.675, "c": 8.034, "beta": 114.13}, "sites": [["Na", "4a", 0, 0.1549, 0], ["Na", "4a", 0.099, 0.2833, 0.7224], ["Na", "4a", 0.1756, 0.1697, 0.404], ["Na", "4a", 0.4032, 0.1501, 0.8128], ["Cu", "4a", 0.271, 0.3581, 0.1224], ["O", "4a", 0.103, 0.4914, 0.9815], ["O", "4a", 0.2203, 0.0532, 0.1615], ["O", "4a", 0.4358, 0.4945, 0.2089]], "relaxed_in": "r²SCAN", "before_relaxation": {"source": "a calculated one from the Materials Project", "space_group": "Cc", "cell": {"a": 11.251, "b": 5.728, "c": 8.122, "beta": 114.26}, "sites": [["Na", "4a", 0, 0.1539, 0], ["Na", "4a", 0.0964, 0.2853, 0.7211], ["Na", "4a", 0.1801, 0.1723, 0.4097], ["Na", "4a", 0.4021, 0.1553, 0.8154], ["Cu", "4a", 0.2698, 0.3544, 0.1227], ["O", "4a", 0.1014, 0.4901, 0.9802], ["O", "4a", 0.219, 0.0494, 0.1655], ["O", "4a", 0.4327, 0.493, 0.2052]]}}, "values": {"formation_energy_eV_per_atom": -1.255, "energy_above_hull_meV_per_atom": 37, "cohesive_energy_eV_per_atom": 3.34, "band_gap_eV": 1.06, "gap_is_direct": false, "least_direct_gap_eV": 1.1, "density_g_per_cm3": 2.94, "volume_Å3_per_atom": 14.38, "magnetic_order": "ferromagnetic", "kind_of_order_is_decided_in_this_method": false, "net_moment_μB_per_formula_unit": 1.0, "dimensions_of_bonding": 3, "is_polar": true, "nearest_neighbours_Å": {"Cu–O": 1.84, "Na–O": 2.21}, "neighbours": {"Na1": "4 O (2 at 2.26, 1 at 2.31 and 1 at 2.32 Å) [NaO₄, with angles of 79 to 135°]", "Na2": "4 O at 2.33 to 2.49 Å [NaO₄, with angles of 87 to 137°]", "Na3": "4 O (3 at 2.27 to 2.30 and 1 at 2.66 Å) [NaO₄, with angles of 84 to 135°]", "Na4": "3 O (1 at 2.21, 1 at 2.26 and 1 at 2.27 Å) [NaO₃, with angles of 108, 121 and 125°]", "Cu": "3 O (1 at 1.84, 1 at 1.88 and 1 at 1.89 Å) [distorted CuO₃ trigonal plane]", "O1 and O2": "1 Cu at 1.88 to 1.89 Å and 5 Na at 2.21 to 2.49 Å", "O3": "1 Cu at 1.84 Å and 5 Na (4 at 2.26 to 2.37 and 1 at 2.66 Å)"}, "shortest_distances_of_other_pairs_Å": {"Na–Na": 2.91, "Na–Cu": 2.98}, "lowest_mixture_of_other_formulas": [{"formula": "Na3CuO3", "space_group": "Cmce", "share_of_atoms": 0.438, "formation_energy_eV_per_atom": -1.306, "structure_is_from": "the Materials Project"}, {"formula": "Na3CuO2", "space_group": "P4_2/mnm", "share_of_atoms": 0.375, "formation_energy_eV_per_atom": -1.242, "structure_is_from": "the Materials Project"}, {"formula": "Na2O", "space_group": "Fm-3m", "share_of_atoms": 0.188, "formation_energy_eV_per_atom": -1.356, "structure_is_from": "the Materials Project"}], "energy_above_that_mixture_meV_per_atom": 37}, "notes_on_the_results": {"notes": ["The lowest orders that were compared lie within 1 meV per magnetic atom of each other, so in this method the crystal would order only below about 10 K, if at all, unless other pairs of spins couple more strongly.", "Through its 3 to 4 O, each Na shares edges with 1 to 5 Na and 0 to 1 Cu, and corners with 6 to 10 Na (Na–O–Na 86 to 176°) and 2 to 4 Cu. Through its 3 O, Cu shares an edge with 1 Na, and corners with 13 Na.", "The magnetic order is undecided, since the lowest states are too close to rank with confidence.", "The band gap is indirect, from a point near k = (0.14, 0.03, −0.43) to a point near k = (0, 0.28, 0). Both edges of the gap belong to the minority spin. The least direct gap within one spin lies at a point near k = (0, 0.22, 0). Here k is in the reciprocal axes of the conventional cell.", "Without a U, the gap in r²SCAN of a compound with moments on an open d shell can be several times too narrow."]}, "run_times": {"relaxation_and_ground_state": ["The learned potential PET-MAD, first guess at the structure, which DFT may not use (16 atoms): 16 s on 4 vCPUs (AMD EPYC).", "r²SCAN single point, 7 runs (16 atoms): from 12 s (48 k-points, light settings) to 98 s (200 k-points, spin-polarised) on 4 vCPUs, summing to 4.7 min.", "r²SCAN single point, 9 runs (spin-polarised, light settings): from 8 s (16 atoms, 48 k-points) to 23 s (32 atoms, 24 k-points) on 16 vCPUs (Intel Xeon), summing to 2.5 min.", "r²SCAN relaxation (16 atoms, 48 k-points, spin-polarised, 5 steps): 35 s on 4 vCPUs (Intel Xeon 6975P-C).", "r²SCAN single point with band energies, 3 runs (16 atoms, 200 k-points, spin-polarised): from 41 s (bands at 17 k-points) to 58 s (bands at 42 k-points) on 16 vCPUs (Intel Xeon), summing to 2.4 min.", "Together these used 1.7 vCPU-hours."]}}